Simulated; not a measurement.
{"formula": "LuTaO4", "space_group": "C2/c", "property": "point defect", "of": {"defect": "Ti on Ta's site"}, "method": {"name": "r²SCAN supercell at one k-point, searched from several starting structures in PBEsol, relaxed in VASP, given its energies by single points in our DFT code, corrected for its size, and set against HSE06's band edges", "program": "VASP 6.6.1 for the supercells' structures, with our DFT code for their energies, our DFT code for the band edges and the permittivity, and pydefect 0.10.1 for the correction", "known_error": "Twenty-four acceptors' levels were 0.26 eV from measured ones on average, and mostly too deep, and localised holes were up to 0.8 eV too deep; formation energies were 0.5 eV off for Schottky and Frenkel pairs, nearly all in halides, and a like calculation of neutral oxygen vacancies was 0.8 eV off. All those tests but the oxygen vacancies' had VASP's energies for the supercells, and not our DFT code's. The cells weren't relaxed again in our DFT code, which would usually change the energies only slightly. A capture's relaxation and emission peak are more sensitive to that."}, "notes": ["Charges from +1 to −2 were calculated, in a supercell of 60 atoms whose images lie 9.7 Å apart. There, at one mean-value k-point, away from Γ, VASP relaxed nine defect structures with PBEsol, and then, with r²SCAN, the best at each charge that the defect held. A relaxation stops, often at its first step in the second functional, once it is predicted to gain under 4 meV more in the first or 8 meV in the second, and that gain is counted. One that runs out of steps may have up to 50 meV left. The size correction (after Kumagai and Oba) uses a static permittivity of 14 to 29 by axis.", "Where Ti has a partly filled d or f shell, its levels are less sure, since r²SCAN misplaces such a shell.", "The remaining notes are on the crystal's structure and ground state.", "In a wide-gap oxide of Ti, V, Nb, Ta, Mo or W, the gap in r²SCAN is typically 0 to 15% below the measured edge of absorption, by our tests."], "caution": "Some of these results are doubtful; see the notes after them.", "structure": {"cell": {"a": 6.918, "b": 10.831, "c": 5.025, "beta": 131.04}, "sites": [["Lu", "4e", 0, 0.1314, 0.25], ["Ta", "4e", 0, 0.6033, 0.25], ["O", "8f", 0.1612, 0.2887, 0.6608], ["O", "8f", 0.246, 0.4684, 0.2173]], "relaxed_in": "r²SCAN", "starting_structure": "a calculated one from the Materials Project"}, "values": {"host_band_gap_eV": 5.72, "stable_charges": [1, 0, -1, -2], "transition_levels": [{"charges": "+1/0", "above_valence_band_eV": null, "below_conduction_band_eV": null}, {"charges": "0/-1", "above_valence_band_eV": 1.03, "below_conduction_band_eV": 4.69, "kind": "hole localised at the defect"}, {"charges": "-1/-2", "above_valence_band_eV": 5.18, "below_conduction_band_eV": 0.54}], "formation_energy_with_fermi_level_at_valence_band_top_eV": {"+1": null, "0": 1.55, "-1": 2.58, "-2": 7.76}, "formation_energy_with_fermi_level_in_mid_gap_eV": -0.27, "growth_for_these_energies": {"favours_the_defect": "most", "chemical_potentials_from_elements_at_0_K_eV": {"Ti": -7.83, "Ta": -8.52}, "in_equilibrium_with": ["O₂ gas at 1000 K and 1 bar", "solid Lu₂Ti₂O₇ (structure by analogy)"]}, "unpaired_electrons": {"+1": null, "0": 1, "-1": 0, "-2": 1}, "capture_of_a_carrier": {"charge_before": 0, "captures": "electron", "zero_phonon_line_eV": 4.69, "relaxation_energy_eV": 1.19, "mean_phonon_energy_meV": 53, "huang_rhys_factor": 22.4, "classical_barrier_to_nonradiative_capture_eV": 2.57, "emission_peak_if_radiative_eV": 3.5, "emission_width_at_300_K_eV": 0.67}}, "ground_state": {"method": "r²SCAN", "program": "our DFT code", "energy_above_hull_meV_per_atom": 0, "magnetic_order": "none"}, "notes_on_the_results": {"notes": ["Aligned by the mean electrostatic potential, HSE06's valence-band top lies 0.74 eV below r²SCAN's, and its conduction-band bottom 0.37 eV above r²SCAN's, whose gap is 4.60 eV with the supercell's settings. These values leave out spin–orbit coupling, which narrows the ground state's gap by 0.05 eV. Unless it is said below, a deep level stays put while those edges move, so its depth changes by that edge's shift.", "The formation energies and levels are from single points in our DFT code with r²SCAN, at the same k-point, on the structures that VASP relaxed: the perfect cell's and the defect's at charges of +1, 0, −1 and −2, and also as the trapped hole distorts it. The elements' energies are our DFT code's too, as the chemical potentials are. The structures, the spins, the orbitals that decide which states count and the relaxation that follows a capture are VASP's. So are r²SCAN's own gap and band edges above, and the energy by which the perfect crystal traps a carrier, which therefore compares only roughly with the energies here.", "The level (+1/0) isn't settled, since if the localised hole comes out too deep, it comes out too near the valence band. At the level (0/−1) the hole is localised on a single O (one with 2 Lu and 1 Ti neighbours). Its energy is taken from the orbital that it empties, in the distorted cell with that orbital filled, since r²SCAN would spread it out, and moves with the valence-band top from r²SCAN to HSE06.", "At a charge of −1, it has 4 O at 1.81 to 1.94 Å, where Ta had 4 O at 1.86 to 1.94 Å. At a charge of −2, with one unpaired electron and 89% of the atoms' spin on one Ti, it has 4 O at 1.91 to 2.03 Å, where Ta had 4 O at 1.86 to 1.94 Å. At a charge of +1, it has 6 O at 1.88 to 2.03 Å, where Ta had 4 O at 1.86 to 1.94 Å, and lies 0.4 Å off the site, and 2 O atoms have moved 0.7 Å off their sites. At a charge of 0 the defect has the localised hole. 69% of its orbital is on one O, with 7% on another O nearby. The first O's bond to Ti, of 1.81 Å, lengthens by 0.19 Å, and its 2 bonds to Lu, of 2.23 to 2.31 Å, lengthen by 0.07 Å.", "At a charge of 0 the defect can capture an electron from the conduction-band bottom, which frees 4.69 eV. The atoms then move, by 2.6 amu^½ Å in mass-weighted distance, and give 1.19 eV to phonons, so the emission peaks at 3.50 eV. Of that relaxation, 0.38 eV is the correction for the cell's size, mostly for the ions' polarisation beyond it. The motion and its forces are only those within the cell. By the forces that set off that motion, the phonons' mean energy is 53 meV, and so the Huang–Rhys factor is 22. That makes the band 0.59 eV wide at half its height in the cold, and 0.67 eV at 300 K. The two states' parabolas cross 2.6 eV up, which is the classical barrier to capture without light. Any error in HSE06's gap passes into these energies. Stiff modes rule the phonons' mean energy, so the Huang–Rhys factor is a lower bound. The electron is taken from its band's edge, though by this method it first traps itself in this crystal, by 0.64 eV, which would lower the zero-phonon line by as much. In our tests in GaN, this method's emission peaks were 0.15 to 0.9 eV too low.", "By this method a hole also traps itself in the perfect crystal, by 0.37 eV, so no more than the rest of its depth binds it to the defect.", "O₂ is taken as no richer than at 1000 K and 1 bar, and all else is at 0 K. With the Fermi level less than 3.13 eV below the conduction-band bottom its energy is below zero, so it would form until it had pushed the Fermi level back.", "By this method, the last electron at a charge of −2 is bound hardly more deeply, if at all, than one that traps itself in the perfect crystal, which gains 0.64 eV with its self-interaction avoided. So it may belong or pass to the host, and that charge may not be stable. The charge 0 is stable by only 0.20 eV, which is within this method's error, so it may not be stable at all. This Ti has no valence electron left to give once the defect's charge is −1, so at +1 the further holes are on the host's atoms, some of which may have formed a new bond. Only the nearest neighbours are listed, so longer bonds may be left out. In such a compound of Ta, HSE06's gap may be too wide as well as too narrow, and the levels' depths err with it. The edges' error also passes into the formation energies of charged states, and of those with a shallow or localised carrier.", "Another form of this crystal is 3 meV per atom lower, so this one may be unstable to a distortion that this supercell can't hold.", "With two or more holes, this defect may have a lower structure than the search found, since two O atoms can then bond, and not every pair was tried. So the values that this is likeliest to change aren't given, and the others are for the structures that were found."]}, "run_times": {"this_property": ["Our DFT code, r²SCAN single point, 7 runs: from 8 s (12 atoms, 75 k-points) to 93 s (60 atoms, 1 k-point) on 4 vCPUs, summing to 3.7 min.", "Our DFT code, HSE06 single point with band energies (12 atoms, 45 k-points, bands at 4 k-points): 45 s on 16 vCPUs (AMD EPYC).", "Our DFT code, r²SCAN single point with band energies, 2 runs (12 atoms, 147 k-points): 12 s (bands at 4 k-points) and 17 s (bands at 15 k-points) on 4 vCPUs.", "Our DFT code, r²SCAN DFPT Γ-point phonons, permittivity and Born charges with their ground state (12 atoms, 75 k-points, further k-points of its own for the field's response): 20 s on 16 vCPUs (AMD EPYC).", "pydefect, finite-size charge corrections, 18 runs: 2 to 4 s each on 4 vCPUs (AMD EPYC), summing to 48 s.", "Its runs, timed or not, include those on the perfect crystal, and any on an element, but not those behind its hull of competing phases."]}}